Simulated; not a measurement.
{"formula": "Tl3CeBr6", "space_group": "P2_1/c", "property": "orbital make-up of the electronic states", "method": {"name": "r²SCAN+U (U = 1 eV on Ce), with Löwdin's projections of the states", "program": "dft", "known_error": "We haven't tested it with a U on an f shell, and without a U another choice of orbitals often changes a share by 10 to 60% of itself, and typically moves a centre by 0.1 eV, or by 0.3 for an early metal's d and 0.7 for a metal's p."}, "notes": ["The DFT code projects the states on free atoms' orbitals, made orthogonal by Löwdin's method, and our own script averages over energy, so counts and shares are approximate.", "A shell's centre is the mean energy of the middle 80% of its filled states, over all its element's atoms, and its marks are the means around their 10% and 90% points. Its count includes its share of the bonds, so a formally empty shell has one too.", "Energies are from the valence-band top, and states are counted down to −12 eV, or −17 for Tl 6s, Tl 6p, Ce 5d and Br 4p. A shell may have gaps between its marks, so its centre is a mean and needn't be a level. Weight in a distant band can pull a mark far out, and the centre too.", "The U lowers the filled states of the shell that it acts on and raises the empty ones, so these figures depend on its size.", "The shares of the highest filled and the lowest empty state are means over any states that are degenerate with them. Those within 0.3 eV can differ, since a flatter band nearby can outweigh that state.", "The rest of the states lies in shells that aren't named, such as most elements' outer s, or in no orbital, as between the atoms. Most metals' empty p shells aren't projected on, so their neighbours' counts and shares take in part of that weight.", "The d shell of Ce is wide enough to take in part of the neighbours' states, so its weight in the filled states can be too high.", "These states are calculated without spin–orbit coupling, which would split Br 4p, Ce 4f and Tl 6p.", "The remaining notes are on the crystal's structure and ground state.", "In our tests on UO₂, CeO₂ and CeF₃, the gap in r²SCAN+U was about 1 to 3 eV too narrow (against the measured gaps in Chen and Kaltsoyannis, J. Phys. Chem. C 126, 11426, 2022; Lukens et al., Chemical Science, 2023; and Itoh et al., Journal of Luminescence, 2009).", "r²SCAN+U can choose the wrong magnetic order, or give one to a crystal that really has none."], "caution": "The crystal's structure or ground state is in some doubt; see the notes after the results.", "structure": {"cell": {"a": 7.733, "b": 8.691, "c": 13.078, "beta": 121.07}, "sites": [["Tl", "2a", 0, 0, 0], ["Tl", "4e", 0.1964, 0.0901, 0.7348], ["Ce", "2d", 0.5, 0, 0.5], ["Br", "4e", 0.1354, 0.1651, 0.4499], ["Br", "4e", 0.2629, 0.7161, 0.4177], ["Br", "4e", 0.4147, 0.0664, 0.2594]], "relaxed_in": "r²SCAN+U (U = 1 eV on Ce)", "starting_structure": "a calculated one from the Open Quantum Materials Database"}, "values": {"filled_shells": {"Tl 6s": {"electrons_per_atom": 2.0, "centre_eV": -4.19, "lower_mark_eV": -5.2, "upper_mark_eV": -1.2}, "Tl 6p": {"electrons_per_atom": 0.7, "centre_eV": null, "lower_mark_eV": null, "upper_mark_eV": -1.9}, "Ce 5d": {"electrons_per_atom": 1.6, "centre_eV": null, "lower_mark_eV": null, "upper_mark_eV": -1.8}, "Ce 4f": {"electrons_per_atom": 1.2, "centre_eV": -0.12, "lower_mark_eV": -1.7, "upper_mark_eV": 0.0}, "Br 4p": {"electrons_per_atom": 5.4, "centre_eV": -2.26, "lower_mark_eV": -3.5, "upper_mark_eV": -1.4}}, "shares_within_0.3_eV_of_the_valence_band_top_percent": {"Ce 4f": 100}, "shares_within_0.3_eV_of_the_conduction_band_bottom_percent": {"Ce 4f": 95, "Br 4p": 3, "Tl 6p": 1, "the rest": 1}, "shares_of_the_highest_filled_state_percent": {"Ce 4f": 100}, "shares_of_the_lowest_empty_state_percent": {"Ce 4f": 95, "Tl 6p": 2, "Br 4p": 2, "the rest": 1}, "other_spins_edge_below_the_valence_band_top_eV": 0.95, "other_spins_edge_above_the_conduction_band_bottom_eV": 0.81, "top_and_bottom_have_opposite_spins": false}, "ground_state": {"method": "r²SCAN+U", "program": "dft", "energy_above_hull_meV_per_atom": 27, "magnetic_order": "ferromagnetic", "kind_of_order_is_decided_in_this_method": false}, "notes_on_the_results": {"notes": ["Part of Tl 6p lies far down, among the s bands, which pull its lower mark down to −14.4 eV, and can pull its centre too, which comes out at −4.32 eV, so neither is given as a value.", "Part of Ce 5d lies far down, among the s bands, which pull its lower mark down to −13.8 eV, and can pull its centre too, which comes out at −3.85 eV, so neither is given as a value.", "The remaining notes are on the crystal's structure and ground state.", "The magnetic order is undecided, since the lowest states are too close to rank with confidence. The spins lie 7.7 Å or more apart and hardly couple, so they would be paramagnetic at all but the lowest temperatures.", "The electrons with a U may settle in several states, and this is the lowest that a search found in this cell."]}, "run_times": {"this_property": ["r²SCAN+U single point with density of states (20 atoms, 36 k-points, 280-point k-mesh for the density of states, spin-polarised): 6.4 min on 16 vCPUs (Intel Xeon)."]}}